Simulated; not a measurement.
{"formula": "PdSb4", "space_group": "P2_1/c", "property": "optical response and colour of a metal", "method": {"name": "r²SCAN+rVV10", "program": "dft", "known_error": "In our tests on 21 metals, its reflectance near 633 nm missed the measured one by 4 percentage points in the median, but by 19 to 28 in copper, TiN and AuAl₂, and in an earlier test by 38 in VN."}, "notes": ["The spectrum is that of independent particles, without local fields or spin–orbit coupling. The free electrons' damping isn't calculated, but taken as 0.1 eV. The transitions between bands are smeared by 0.1 eV, and their lifetimes, which would smooth peaks and dips, are left out.", "A reflectance is a flat surface's at normal incidence, and the colour is that of its mirror reflection in daylight. They and ε are means over polarisations. The film is free-standing and has that mean ε, and the sunlight is AM1.5G. The sphere is far smaller than the wavelength, and a value for a range is a mean over photon energy. The dip is the lowest clear local minimum from 390 to 750 nm, and its place is only rough.", "The lowest plasmon is taken as the first energy at which ε₁ rises through zero with an ε₂ under 2, or under 5 if that zero is sharp. The strongest peak of energy loss can lie far higher. Over 8 eV ε₁ often grazes zero, so the plasmon can be many eV wide, and another zero could have counted. Its energy hasn't been tested against measurement."], "values": {"unscreened_plasma_energy_of_free_electrons_eV": 4.1, "least_unscreened_plasma_energy_over_polarisations_eV": 3.51, "polarisation_of_plasmon_and_onset": "in the direction in which the crystal conducts best", "lowest_plasmon_eV": 15.71, "interband_onset_eV": null, "reflectance_percent": {"450 nm": 55, "550 nm": 55, "633 nm": 57, "650 nm": 57}, "permittivity_at_633_nm": {"ε1": 1.4, "ε2": 25}, "dip_in_reflectance": {"wavelength_nm": 550, "reflectance_percent": 55}, "interband_ε2": {"0.5 eV": 52, "0.75 eV": 30, "1 eV": 28, "1.25 eV": 27, "1.5 eV": 27, "2 eV": 25, "3 eV": 20, "5 eV": 6.8}, "colour_CIELAB": {"L*": 79, "a*": 1, "b*": 0, "C*": 1}, "sunlight_absorbed_by_an_opaque_piece_percent": 42, "daylight_through_a_10_nm_film_percent": 19, "width_of_hyperbolic_range_eV": 0.0, "absorption_of_a_small_sphere_in_water_um2_per_um3": {"400 to 700 nm": 12, "700 to 1350 nm": 4.6}, "mean_interband_ε2_from_800_to_2500_nm": 31}, "structure": {"cell": {"a": 5.877, "b": 5.817, "c": 7.847, "beta": 101.22}, "sites": [["Pd", "2a", 0, 0, 0], ["Sb", "4e", 0.1961, 0.1871, 0.7465], ["Sb", "4e", 0.3565, 0.6826, 0.0601]], "relaxed_in": "r²SCAN+rVV10", "starting_structure": "a calculated one from the Alexandria database"}, "ground_state": {"method": "r²SCAN+rVV10", "program": "dft", "energy_above_hull_meV_per_atom": 79, "magnetic_order": "none"}, "notes_on_the_results": {"notes": ["The free electrons' plasma energy is 4.10 eV (4.4 along b, 4.3 nearly perpendicular to the bc plane and 3.5 at 7° from c). The plasmon is given for light polarised in the direction in which the crystal conducts best. That polarisation's ε₁ first rises through zero at 1.07 eV, but with an ε₂ of 30 that is too damped to count as a plasmon. The lowest zero that is sharp, or has little loss, is the plasmon at 15.71 eV.", "For light polarised in the direction in which the crystal conducts best, the ε₂ of the transitions between bands is already over 1 at 0.3 eV, the lowest energy that is looked at, so no onset is given. A clear window, in which it stays under 1 just above the plasmon, is looked for only where the plasmon lies under 5 eV.", "At 633 nm, by axis, ε is −0.18 + 25i along b, 1.8 + 27i at 38° from a and 2.6 + 25i at 26° from c. Depending on the polarisation, the reflectance runs from 55 to 58%, a contrast of 3 points.", "The absorption of a small sphere of it in water has no strong, clear peak between 0.5 and 5 eV, but rises to 73 μm² per μm³ by 5 eV. The sphere's plasmon needs ε₁ near −3.5 and a small ε₂.", "From 2.31 eV to 3.11 eV, ε₁ is negative for one polarisation and positive for another, and that is the widest of several such stretches. But to count as hyperbolic it has to be larger in size than ε₂ in both, and no such range is 0.05 eV wide. Within that stretch it comes nearest at 2.80 eV, where ε is −6.3 + 23i at 8° from a and 3.1 + 17i nearly perpendicular to the ab plane."]}, "run_times": {"this_property": ["r²SCAN+rVV10 single point with independent-particle optics (10 atoms, 224 k-points, 163 bands, k·p interpolation between the k-points): 51 s on 16 vCPUs (AMD EPYC)."]}}